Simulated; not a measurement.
{"formula": "Ti0.625V0.375O2", "space_group": "Pbca", "property": "random alloy", "of": {"alloy": "Ti1-xVxO2", "x": 0.375}, "method": {"name": "r²SCAN on a special quasirandom cell of 48 atoms, at 0 K and without the entropy of mixing; the gap is HSE06's without spin–orbit coupling, from that cell's highest filled level to its lowest empty one", "program": "The DFT code, and icet 4.0 for the arrangement", "known_error": "In our tests on seven magnetic oxides of Ti or V, HSE06's gap was 0.9 to 2.2 eV wider than the measured one."}, "notes": ["The gap is that of one small arrangement, whose outermost levels may lie on a few atoms, so it can differ in a larger cell.", "Without a U, r²SCAN's gap in a compound with moments on an open d shell can be several times too narrow, or missing.", "HSE06 can hold up the moments of an open d shell, and open a false gap in a compound that is really a metal, or make a real gap far too wide.", "r²SCAN can choose the wrong magnetic order for an end member, or give one to a crystal that really has none.", "The distances are means over each shared site's 6 nearest atoms.", "The formation energy is relative to ω-Ti (lower in r²SCAN than its usual form), bcc V and O₂ molecules.", "The TiO₂ on the hull lies 14 meV per atom below its usual form, which is in space group P4_2/mnm (COD 9001681)."], "structure": {"cell": {"a": 5.12, "b": 9.145, "c": 5.407}, "sites": [[{"Ti": 0.625, "V": 0.375}, "8c", 0.1436, 0.1289, 0.0915], ["O", "8c", 0.034, 0.7293, 0.114], ["O", "8c", 0.187, 0.5086, 0.3551]], "relaxed_in": "r²SCAN", "starting_structure": "one between the relaxed TiO2 and VO2, both begun in the structure of TiO2, which is a measured one from the Crystallography Open Database"}, "values": {"band_gap_eV": 2.44, "mixing_energy_meV_per_atom": 12.1, "interaction_parameter_eV_per_shared_site": 0.155, "formation_energy_eV_per_atom": -3.047, "net_spin_moment_μB_per_atom": 0.12, "mean_sizes_of_spin_moments_in_atomic_spheres_μB": {"V": 0.75}, "density_g_per_cm3": 4.25, "volume_Å3_per_atom": 10.55, "volume_above_vegards_law_percent": 0.3, "mean_nearest_neighbour_distances_Å": {"Ti–O": 1.96, "V–O": 1.94}}, "ground_state": {"method": "r²SCAN", "program": "dft", "energy_above_hull_meV_per_atom": 21}, "notes_on_the_results": {"notes": ["Among measured and predicted phases the hull is of TiO2 (I4_1/amd) and VO2 (C2/m), and lies 9 meV per atom below the end members in this structure, from which the mixing energy is taken.", "The cell's spins were started in the ferromagnetic order that was found for VO2. No other start was tried, so a lower state may exist, and a real alloy's spins may be disordered. The mixing energy is taken from each end member's own lowest state, which for TiO2 has no moments.", "The structure is the supercell's average, in TiO2's symmetry, and the atoms lie up to 0.07 Å from its sites. A learned potential took the relaxation's first steps, and DFT finished it."]}, "run_times": {"this_property": ["r²SCAN single point, 2 runs (24 atoms): 13 s (150 k-points) and 14 s (36 k-points, spin-polarised) on 4 vCPUs (AMD EPYC).", "r²SCAN relaxation (24 atoms, 36 k-points, 6 steps): 9 s on 16 vCPUs (AMD EPYC).", "r²SCAN single point with band energies (24 atoms, 36 k-points, bands at 70 k-points): 9 s on 16 vCPUs (AMD EPYC).", "r²SCAN single point with band energies (24 atoms, 36 k-points, bands at 4 k-points): 7 s on 4 vCPUs (AMD EPYC).", "The learned potential PET-OMat, first guess at the structure, which DFT may not use (24 atoms): 10 s on 4 vCPUs (AMD EPYC).", "r²SCAN single point, 7 runs (24 atoms): from 14 s (72 k-points, light settings) to 37 s (72 k-points, spin-polarised, light settings) on 4 vCPUs (AMD EPYC), summing to 3.2 min.", "r²SCAN single point, 12 runs (spin-polarised): from 7 s (24 atoms, 96 k-points, light settings) to 4.6 min (48 atoms, 225 k-points) on 16 vCPUs (AMD EPYC), summing to 8.3 min.", "r²SCAN relaxation, 4 runs (spin-polarised): from 16 s (24 atoms, 72 k-points, 7 steps) to 6.2 min (48 atoms, 100 k-points, 7 steps) on 16 vCPUs (AMD EPYC), summing to 7.5 min.", "r²SCAN single point with band energies, 6 runs (spin-polarised): from 27 s (24 atoms, 400 k-points, bands at 4 k-points) to 5.3 min (48 atoms, 225 k-points, bands at 22 k-points) on 16 vCPUs (AMD EPYC), summing to 13 min.", "The learned potential PET-OMat, relaxations of the shaken end members, with the choice of their supercell (48 atoms): 34 s on 4 vCPUs (AMD EPYC).", "icet and the learned potential PET-OMat, search for a special quasirandom structure, and its relaxation to start DFT from (48 atoms): 40 s on 4 vCPUs (AMD EPYC).", "HSE06 single point with band energies (48 atoms, 18 k-points, bands at 1 k-point, spin-polarised): 2.3 min on 32 vCPUs (AMD EPYC).", "Together these used 9.3 vCPU-hours.", "Its runs, timed or not, include those on its pure end members."]}}